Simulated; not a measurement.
{"formula": "K2TiPoS2", "space_group": "Cmcm", "property": "orbital make-up of the electronic states", "method": {"name": "r²SCAN+rVV10, with Löwdin's projections of the states", "program": "our DFT code", "known_error": "In our tests on 61 crystals, our DFT code and VASP agreed within 0.05 eV on a centre and 1 point on a share nine times in ten, but another choice of orbitals often changes a share by 10 to 60% of itself, and typically moves a centre by 0.1 eV, or by 0.3 for an early metal's d and 0.7 for a metal's p."}, "notes": ["Our DFT code projects the states on free atoms' orbitals, made orthogonal by Löwdin's method, and our own script averages over energy, so counts and shares are approximate.", "A shell's centre is the mean energy of the middle 80% of its filled states, over all its element's atoms, and its marks are the means around their 10% and 90% points. Its count includes its share of the bonds, so a formally empty shell has one too.", "Energies are from the valence-band top, and states are counted down to −17 eV. A shell may have gaps between its marks, so its centre is a mean and needn't be a level. Weight in a distant band can pull a mark far out, and the centre too.", "The shares of the highest filled and the lowest empty state are means over any states that are degenerate with them. Those within 0.3 eV can differ, since a flatter band nearby can outweigh that state.", "The rest of the states lies in shells that aren't named, such as most elements' outer s, or in no orbital, as between the atoms. Most metals' empty p shells aren't projected on, so their neighbours' counts and shares take in part of that weight.", "These states are calculated without spin–orbit coupling, which would split Po 6p, and could mix or swap the make-up of the band edges.", "The remaining notes are on the crystal's structure and ground state.", "Nearly all the compounds of Po from which the hull is built are copies of like elements' compounds, so a missing competing phase is likelier than usual.", "The ground state's two gaps alone don't show whether spin–orbit coupling has inverted the bands.", "Without spin–orbit coupling, the gap in r²SCAN+rVV10 of a compound of Pb, Bi or Po can be far wider than the real one, as it is in PbTe and Bi₂Te₃.", "With spin–orbit coupling a gap in r²SCAN+rVV10 is usually too narrow, unless the bands are inverted, so it needn't be nearer the real one than the gap without."], "values": {"filled_shells": {"K 3p": {"electrons_per_atom": 6.0, "centre_eV": -14.09, "lower_mark_eV": -14.2, "upper_mark_eV": -13.9}, "Ti 3d": {"electrons_per_atom": 2.7, "centre_eV": -2.69, "lower_mark_eV": null, "upper_mark_eV": -1.0}, "Po 6p": {"electrons_per_atom": 4.8, "centre_eV": -1.39, "lower_mark_eV": -2.6, "upper_mark_eV": -0.6}, "S 3p": {"electrons_per_atom": 4.9, "centre_eV": -2.87, "lower_mark_eV": -4.2, "upper_mark_eV": -1.2}}, "shares_within_0.3_eV_of_the_valence_band_top_percent": {"Po 6p": 74, "S 3p": 19, "Ti 3d": 4, "the rest": 3}, "shares_within_0.3_eV_of_the_conduction_band_bottom_percent": {"Ti 3d": 81, "S 3p": 9, "Po 6p": 2, "the rest": 8}, "shares_of_the_highest_filled_state_percent": {"Po 6p": 76, "S 3p": 21, "Ti 3d": 1, "the rest": 2}, "shares_of_the_lowest_empty_state_percent": {"Ti 3d": 84, "S 3p": 5, "Po 6p": 1, "the rest": 10}}, "structure": {"cell": {"a": 11.448, "b": 9.256, "c": 6.521}, "sites": [["K", "8g", 0.1726, 0.1927, 0.25], ["Ti", "4c", 0, 0.5676, 0.25], ["Po", "4c", 0, 0.8561, 0.25], ["S", "8e", 0.3578, 0, 0]], "relaxed_in": "r²SCAN+rVV10", "starting_structure": "a guess, made by putting other elements into another crystal's structure, with its cell estimated from like compounds, by learned potentials and a fit to DFT's volumes"}, "ground_state": {"method": "r²SCAN+rVV10", "program": "our DFT code", "energy_above_hull_meV_per_atom": 0, "magnetic_order": "none"}, "notes_on_the_results": {"notes": ["Part of Ti 3d lies far down, among the s bands, which pull its lower mark down to −6.8 eV, so that isn't given as a value.", "The highest energy at which K 3p holds most of the states is −13.95 eV, and the next band begins 0.55 eV above that."]}, "run_times": {"this_property": ["Our DFT code, r²SCAN+rVV10 single point with density of states (12 atoms, 80 k-points, 576-point k-mesh for the density of states): 44 s on 16 vCPUs (Intel Xeon)."]}}